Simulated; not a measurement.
{"formula": "K3Bi", "space_group": "P6_3/mmc", "property": "refractive index and optical absorption", "method": {"name": "r²SCAN with spin–orbit coupling, by independent particles, with the shift that would give HSE06's gap without the coupling, and without excitons, local fields or phonons", "program": "dft"}, "notes": ["Optical spectrum by independent particles, in the DFT code with r²SCAN and spin–orbit coupling, on the structure that r²SCAN+rVV10 relaxed, without excitons, local fields or phonons. Each transition is smeared by 0.1 eV, which limits how well an onset is placed.", "The remaining notes are on the crystal's structure and ground state.", "The ground state's two gaps alone don't show whether spin–orbit coupling has inverted the bands.", "Without spin–orbit coupling, the gap in r²SCAN+rVV10 of a compound of Pb, Bi or Po can be far wider than the real one, as it is in PbTe and Bi₂Te₃.", "With spin–orbit coupling a gap in r²SCAN+rVV10 is usually too narrow, unless the bands are inverted, so it needn't be nearer the real one than the gap without."], "caution": "Some of these results are doubtful; see the notes after them.", "values": {"refractive_index_at_589_nm": null, "onset_of_direct_absorption_at_1_per_μm_eV": null}, "structure": {"cell": {"a": 6.127, "c": 10.858}, "sites": [["K", "2b", 0, 0, 0.25], ["K", "4f", "1/3", "2/3", 0.5827], ["Bi", "2c", "1/3", "2/3", 0.25]], "relaxed_in": "r²SCAN+rVV10", "starting_structure": "a measured one from the Crystallography Open Database"}, "ground_state": {"method": "r²SCAN+rVV10", "program": "dft", "energy_above_hull_meV_per_atom": 0, "magnetic_order": "none"}, "notes_on_the_results": {"notes": ["Since the unshifted direct gap with the coupling is so narrow, none of the figures in these notes is given as a value.", "Every transition is moved up by 0.04 eV, which without the coupling would make the least direct gap 0.54 eV, as in HSE06. The coupling narrows r²SCAN's least direct gap by 0.40 eV, to 0.10 eV, which the shift makes 0.14 eV. The band gap is taken as 0.14 eV too, since the change in r²SCAN's would leave the one in HSE06 at 0.15 eV, above that direct gap.", "Averaged over polarisations, absorption reaches 1 per μm (10⁴ cm⁻¹) at 0.29 eV, which is 0.15 eV above the band gap of 0.14 eV, and 10 per μm at 1.45 eV. At 589 nm (2.10 eV) it is 22 per μm. The value at 589 nm is rough: near that height above the edge, a sum on this k-mesh without the coupling is up to 20% off the converged absorption. The absorption that is given below without the coupling is the converged one.", "Some polarisation reaches 1 per μm at 0.22 eV, and at 0.33 eV all of them do, a spread of 0.11 eV. By axis, it is first reached at 0.33 eV across c and 0.22 eV along c.", "Up to 7 eV, the mean ε₂ has peaks of 7.3 at 1.7 eV, 7.4 at 2.3 eV, 7.5 at 3.4 eV and 2.0 at 6.4 eV.", "With the ions held, the mean permittivity is 10.78 in the static limit, for a long-wave index of 3.28 and a birefringence of 0.460. At 589 nm the mean refractive index is 2.68 (2.58 across c and 2.87 along c), with a birefringence of 0.283. That photon's energy lies above the direct gap, so the index there is the real part of a complex one, and can change fast with the wavelength. The mean index doesn't rise from 656 nm to 486, where it is 2.61 and 2.37, so it has no Abbe number.", "Sunlight (AM1.5G) offers 69.0 mA/cm² above the band gap of 0.14 eV, of which a film 500 nm thick on a mirror, with no reflection at its front, absorbs 67.7. With only the radiative loss of a perfect absorber with that gap, the film's efficiency would be 0.4%.", "Without the coupling, by the same functional and shift, absorption would reach 1 per μm at 0.63 eV, which is 0.09 eV above its band gap of 0.54 eV; the spread between polarisations would be 0.09 eV; at 589 nm the absorption would be 36 per μm and the index 2.83; the film's efficiency would be 15.6%.", "With the coupling the unshifted direct gap is under 0.15 eV. In this sum one k-point at so narrow a gap stands for its whole cell of the mesh, or is missed, so the absorption near the edge and the permittivity can be out several times over."], "on_the_method": {"known_error": "Our tests don't cover a spectrum that fails its checks."}}, "run_times": {"this_property": ["r²SCAN single point, 2 runs (8 atoms): 7 s (48 k-points) and 15 s (144 k-points) on 4 vCPUs (AMD EPYC).", "r²SCAN single point with band energies, 2 runs (8 atoms, 75 k-points): 12 s (bands at 37 k-points) and 15 s (bands at 57 k-points) on 4 vCPUs (AMD EPYC).", "HSE06 single point with band energies (8 atoms, 75 k-points, bands at 6 k-points): 28 s on 16 vCPUs (AMD EPYC).", "r²SCAN+SOC single point with band energies (8 atoms, 75 k-points, with a search for the band edges over many further k-points): 8 s on 16 vCPUs (AMD EPYC).", "r²SCAN+SOC ground state and band symmetries (8 atoms, 4×4×4 k-mesh): 30 s on 16 vCPUs (AMD EPYC).", "r²SCAN+SOC single point with independent-particle optics (8 atoms, 108 k-points, 6,912-point k-mesh for the optics, 118 empty bands): 16 min on 32 vCPUs (AMD EPYC).", "r²SCAN single point with independent-particle optics (8 atoms, 108 k-points, 6,912-point k-mesh for the optics, 59 empty bands): 2.0 min on 16 vCPUs (AMD EPYC).", "r²SCAN single point with independent-particle optics (8 atoms, 144 k-points, 59 empty bands): 3.1 min on 4 vCPUs (AMD EPYC).", "Together these used 9.5 vCPU-hours."]}}